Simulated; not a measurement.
{"formula": "VIr3Ga2", "space_group": "P4/mmm", "property": "orbital make-up of the electronic states", "method": {"name": "r²SCAN, with Löwdin's projections of the states", "program": "our DFT code", "known_error": "In our tests on 61 crystals, our DFT code and VASP agreed within 0.05 eV on a centre and 1 point on a share nine times in ten, but another choice of orbitals often changes a share by 10 to 60% of itself, and typically moves a centre by 0.1 eV, or by 0.3 for an early metal's d and 0.7 for a metal's p."}, "notes": ["Our DFT code projects the states on free atoms' orbitals, made orthogonal by Löwdin's method, and our own script averages over energy, so counts and shares are approximate.", "A shell's centre is the mean energy of the middle 80% of its filled states, over all its element's atoms, and its marks are the means around their 10% and 90% points. Its count includes its share of the bonds, so a formally empty shell has one too.", "Energies are from the Fermi level, and states are counted down to −12 eV, or −17 for V 3d, Ga 4s and Ga 4p. A shell may have gaps between its marks, so its centre is a mean and needn't be a level. Weight in a distant band can pull a mark far out, and the centre too.", "Densities of states are of both spins, and are converged to about 5%, except beside narrow peaks and in dips. Those at the Fermi level are averaged over about 0.1 eV, so beside a steep edge they take in its tail.", "The rest of the states lies in shells that aren't named, such as most elements' outer s, or in no orbital, as between the atoms. Most metals' empty p shells aren't projected on, so their neighbours' counts and shares take in part of that weight.", "These states are calculated without spin–orbit coupling, which would split Ir 5d.", "The remaining notes are on the crystal's structure and ground state.", "r²SCAN can give a metal moments that are too large, or that the real one lacks, and can choose the wrong order."], "caution": "The crystal's structure or ground state is in some doubt; see the notes after the results.", "values": {"filled_shells": {"V 3d": {"electrons_per_atom": 3.8, "centre_eV": -2.43, "lower_mark_eV": -5.1, "upper_mark_eV": -0.4}, "Ir 5d": {"electrons_per_atom": 8.0, "centre_eV": -3.4, "lower_mark_eV": -5.9, "upper_mark_eV": -1.3}, "Ga 4s": {"electrons_per_atom": 1.0, "centre_eV": -8.48, "lower_mark_eV": -11.2, "upper_mark_eV": -4.1}, "Ga 4p": {"electrons_per_atom": 2.2, "centre_eV": -5.3, "lower_mark_eV": -9.6, "upper_mark_eV": -1.7}}, "states_at_the_fermi_level_per_eV_per_atom": 0.39, "mean_states_per_eV_per_atom_in_ranges_from_the_fermi_level": {"−1.5 to 0 eV": 0.58, "−0.3 to 0 eV": 0.33, "0 to 0.3 eV": 0.49, "0 to 1.5 eV": 0.66}, "shares_at_the_fermi_level_percent": {"V 3d": 44, "Ir 5d": 37, "Ga 4p": 8, "Ga 4s": 4, "the rest": 7}, "states_at_the_fermi_level_per_eV_per_atom_of_its_element": {"V 3d": 1.02, "Ir 5d": 0.28, "Ga 4s": 0.044, "Ga 4p": 0.093}}, "structure": {"cell": {"a": 2.865, "c": 10.108}, "sites": [["V", "1a", 0, 0, 0], ["Ir", "1d", 0.5, 0.5, 0.5], ["Ir", "2h", 0.5, 0.5, 0.1717], ["Ga", "2g", 0, 0, 0.337]], "relaxed_in": "r²SCAN", "starting_structure": "a calculated one from the Alexandria database"}, "ground_state": {"method": "r²SCAN", "program": "our DFT code", "energy_above_hull_meV_per_atom": 46, "magnetic_order": "antiferromagnetic"}, "notes_on_the_results": {"notes": ["Within 1.5 eV of the Fermi level the density of states, per eV and atom and averaged over about 0.1 eV, is highest (0.98) at +1.40 eV. Within 1.5 eV of the Fermi level it is lowest (0.32) at −0.15 eV.", "The remaining notes are on the crystal's structure and ground state.", "In its magnetic order, a distortion shifts atoms by up to 0.03 Å, which is averaged out in the structure that is given."]}, "run_times": {"this_property": ["Our DFT code, r²SCAN single point with density of states (24 atoms, 180 k-points, 896-point k-mesh for the density of states, spin-polarised): 2.4 min on 16 vCPUs (AMD EPYC)."]}}